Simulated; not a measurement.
{"formula": "YZr2Ga9", "space_group": "P4/mmm", "property": "orbital make-up of the electronic states", "method": {"name": "r²SCAN, with Löwdin's projections of the states", "program": "our DFT code", "known_error": "In our tests on 61 crystals, our DFT code and VASP agreed within 0.05 eV on a centre and 1 point on a share nine times in ten, but another choice of orbitals often changes a share by 10 to 60% of itself, and typically moves a centre by 0.1 eV, or by 0.3 for an early metal's d and 0.7 for a metal's p."}, "notes": ["Our DFT code projects the states on free atoms' orbitals, made orthogonal by Löwdin's method, and our own script averages over energy, so counts and shares are approximate.", "A shell's centre is the mean energy of the middle 80% of its filled states, over all its element's atoms, and its marks are the means around their 10% and 90% points. Its count includes its share of the bonds, so a formally empty shell has one too.", "Energies are from the Fermi level, and states are counted down to −17 eV. A shell may have gaps between its marks, so its centre is a mean and needn't be a level. Weight in a distant band can pull a mark far out, and the centre too.", "Densities of states are of both spins, and are converged to about 5%, except beside narrow peaks and in dips. Those at the Fermi level are averaged over about 0.1 eV, so beside a steep edge they take in its tail.", "The rest of the states lies in shells that aren't named, such as most elements' outer s, or in no orbital, as between the atoms. Most metals' empty p shells aren't projected on, so their neighbours' counts and shares take in part of that weight.", "The d shell of Y is wide enough to take in part of the neighbours' states, so its weight in the filled states and at the Fermi level can be too high."], "values": {"filled_shells": {"Y 4d": {"electrons_per_atom": 2.5, "centre_eV": -2.98, "lower_mark_eV": -7.1, "upper_mark_eV": -0.7}, "Zr 4d": {"electrons_per_atom": 3.3, "centre_eV": -2.85, "lower_mark_eV": -6.7, "upper_mark_eV": -0.7}, "Ga 4s": {"electrons_per_atom": 1.1, "centre_eV": -6.57, "lower_mark_eV": -10.0, "upper_mark_eV": -2.1}, "Ga 4p": {"electrons_per_atom": 2.0, "centre_eV": -3.93, "lower_mark_eV": -8.7, "upper_mark_eV": -1.1}}, "states_at_the_fermi_level_per_eV_per_atom": 0.31, "mean_states_per_eV_per_atom_in_ranges_from_the_fermi_level": {"−1.5 to 0 eV": 0.31, "−0.3 to 0 eV": 0.28, "0 to 0.3 eV": 0.36, "0 to 1.5 eV": 0.44}, "shares_at_the_fermi_level_percent": {"Ga 4p": 43, "Zr 4d": 25, "Ga 4s": 21, "Y 4d": 7, "the rest": 4}, "states_at_the_fermi_level_per_eV_per_atom_of_its_element": {"Y 4d": 0.26, "Zr 4d": 0.45, "Ga 4s": 0.087, "Ga 4p": 0.18}}, "structure": {"cell": {"a": 4.137, "c": 12.402}, "sites": [["Y", "1a", 0, 0, 0], ["Zr", "2g", 0, 0, 0.3385], ["Ga", "1c", 0.5, 0.5, 0], ["Ga", "2e", 0, 0.5, 0.5], ["Ga", "2h", 0.5, 0.5, 0.3344], ["Ga", "4i", 0, 0.5, 0.1726]], "relaxed_in": "r²SCAN", "starting_structure": "a calculated one from the Alexandria database"}, "ground_state": {"method": "r²SCAN", "program": "our DFT code", "energy_above_hull_meV_per_atom": 41, "magnetic_order": "none"}, "notes_on_the_results": {"notes": ["Within 1.5 eV of the Fermi level the density of states, per eV and atom and averaged over about 0.1 eV, is highest (0.55) at the upper end of that range. Within 1.5 eV of the Fermi level it is lowest (0.26) at −0.15 eV."]}, "run_times": {"this_property": ["Our DFT code, r²SCAN single point with density of states (12 atoms, 243 k-points, 1,536-point k-mesh for the density of states): 25 s on 16 vCPUs (AMD EPYC)."]}}